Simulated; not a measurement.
{"formula": "BiAtBr4", "space_group": "C2/c", "property": "Bader charges", "method": {"name": "r²SCAN+rVV10, with Bader's analysis of the density", "program": "our DFT code", "known_error": "In our tests on over 100 crystals, our DFT code's and VASP's mean charges of an element differed by 0.01 e in the median, and by about 0.3 e at most, in perchlorates, where our DFT code's match a calculation with all the electrons."}, "notes": ["Sites are numbered by element in the order of the structure's list, and are given only where an element's atoms differ by 0.05 e or more.", "A Bader charge is not an oxidation state: in a salt it's usually smaller, and in an alloy it also counts how the atoms share the space.", "Our own script averages the atoms' charges, and gives any maximum of the density on a bond between two like atoms of a non-metal or metalloid to those atoms.", "The values leave out spin–orbit coupling.", "The remaining notes are on the crystal's structure and ground state.", "Nearly all the compounds of At from which the hull is built are copies of like elements' compounds, so a missing competing phase is likelier than usual.", "Spin–orbit coupling, left out unless a result names it, is strong in At. In our r²SCAN tests it raised four astatides' formation energies by 0.2 eV per At atom, lowered KAtF₄'s by as much, and narrowed the astatides' gaps by up to 0.9 eV.", "The ground state's two gaps alone don't show whether spin–orbit coupling has inverted the bands.", "Without spin–orbit coupling, the gap in r²SCAN+rVV10 of a compound of Pb, Bi or Po can be far wider than the real one, as it is in PbTe and Bi₂Te₃.", "With spin–orbit coupling a gap in r²SCAN+rVV10 is usually too narrow, unless the bands are inverted, so it needn't be nearer the real one than the gap without."], "caution": "The crystal's structure or ground state is in some doubt; see the notes after the results.", "values": {"mean_charges_e": {"Bi": 1.51, "At": 0.32, "Br": -0.46}, "charges_of_unlike_sites_e": {"Br1": -0.42, "Br2": -0.49}, "mean_basin_volumes_Å3": {"Bi": 22.0, "At": 46.7, "Br": 37.1}}, "structure": {"cell": {"a": 6.575, "b": 20.607, "c": 6.996, "beta": 92.88}, "sites": [["Bi", "4e", 0, 0.0591, 0.25], ["At", "4e", 0, 0.6652, 0.25], ["Br", "8f", 0.1538, 0.1623, 0.0022], ["Br", "8f", 0.2565, 0.0344, 0.5939]], "relaxed_in": "r²SCAN+rVV10", "starting_structure": "a guess, made by putting other elements into another crystal's structure, with its cell estimated from like compounds, by learned potentials and a fit to DFT's volumes"}, "ground_state": {"method": "r²SCAN+rVV10", "program": "our DFT code", "energy_above_hull_meV_per_atom": 51, "magnetic_order": "none"}, "notes_on_the_results": {"notes": ["The basins leave out 8% of the cell, where the density is under 0.001 electrons per bohr³.", "The remaining notes are on the crystal's structure and ground state.", "The crystal's relaxation moved far from the starting structure."]}, "run_times": {"this_property": ["Our DFT code, r²SCAN+rVV10 single point with Bader charges (12 atoms, 108 k-points): 20 s on 16 vCPUs (Intel Xeon)."]}}